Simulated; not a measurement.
{"property": "XPS core-level shifts at a defect", "host": "wurtzite BeO", "formula": "BeO", "space_group": "P6_3mc", "defect": "a vacancy of Be next to an interstitial H", "symbol": "v_Be–H_i(-1)", "charge": -1, "series": ["Core-level shifts of the host's atoms around an interstitial guest next to a vacancy of Be in wurtzite BeO"], "method": "Every value is calculated by DFT, and not measured, in the plane-wave PAW program VASP 6.6.1. The cell has 224 sites, on a lattice from r²SCAN in our DFT code, with one mean-value k-point, a cutoff of 410 eV and the PAW files Be_GW, H and O. The start is the lowest state of this charge in an earlier search of many sites, shapes and spins, in r²SCAN and HSE06. Its relaxation is in the meta-GGA r²SCAN, as a closed shell. That state's bonds, charges and core levels are used to choose at most three atoms, within 5.5 Å of the defect. On that structure, r²SCAN, the screened hybrid HSE06 and the GGA PBEsol give each one's binding energy as the difference of two total energies (ΔSCF), without and with a whole core hole. Its electron leaves the cell, the valence electrons relax, and the atoms and the other core electrons are held. The hole has no spin, and there is no spin–orbit coupling. Such an energy holds a constant of the PAW file, so only its shift is given, from a reference in the same supercell. Our own code aligns each cell with the perfect one by its far atoms' core levels, and takes out the potential of a charged defect's images, as Kumagai and Oba's point charges (Phys. Rev. B 89, 195205) in the crystal's calculated static permittivity. Bader charges are from critic2, with the smooth valence density summed in the whole density's basins, so they can differ from all-electron ones. The warm-ups start from neutral atoms' density, which in a charged cell draws a harmless warning from VASP's mixer (BRMIX).", "definitions": "A positive shift is to a higher binding energy. It's that between two peaks of one sample, with one Fermi level, in the limit of few defects. A defect that moves the Fermi level also moves all the peaks together, which isn't counted. A charged defect's own potential is counted, with no screening by free carriers or by a nearby defect of the other sign. The initial-state part is from the Kohn–Sham core level in the ground state, and the screening part is the rest, which is negative where the electrons screen the hole better than at the reference. The final state is the one that an SCF with a closed shell reached, and there are no satellites, widths or intensities. Few atoms lie beside a dilute defect, so a shift doesn't show that its peak could be seen. A small v is a vacancy.", "lab_check": "This method missed its lab check, whose mark was a mean miss of 25%. On 36 shifts of a host's atom with one or two known bonds changed, r²SCAN's mean miss was 0.63 eV, or 56% of the measured shifts' mean size (59% in HSE06 and 52% in PBEsol). Of the 34 that were measured at 0.3 eV or more, it gave 33 the right sign and 1 almost no shift, but it gave the smaller shift of Si–H in silicon the wrong sign. All are lines of O, C, Si, Ge or As, so no metal's line was checked, and none was measured at a lone defect in a bulk crystal. They are of the same bond at a surface, at an interface or in a film, where its strain, screening and charge differ. Our shift was too large in 13 of the 14 where our defect was charged (mostly O–H), and too small in 15 of the 22 where it was neutral. On 6 shifts between two forms of a guest, mostly in heavily doped or implanted samples, r²SCAN's mean miss was 2.55 eV (89%), with every sign right. Most of that miss is from two shifts in SiO₂ between forms of opposite charge, which it made about 2.5 times too large.", "known_error": "In our tests in r²SCAN, a cell about twice as large moved 35 shifts at 16 charged defects by a mean 0.02 eV (1.5% of their mean size) and at most 0.08, and 12 shifts at 6 neutral ones by a mean 0.04 eV (6%) and at most 0.15, at a deep defect in silicon. A cutoff of 600 eV with harder PAW files for the light elements moved 20 shifts by a mean 0.01 eV (0.7%). Like atoms' core levels in the perfect cells differ by up to 0.04 eV, and mostly by under 0.01, so a shift of under 0.1 eV means little. Searching 61 defects again, with three times the random moves, found a lower state at 7 of their 183 stable charges (4%).", "notes": ["H has no core level.", "For Be 1s, r²SCAN's initial-state shifts are rough, and so are its screening parts. The whole shifts aren't affected."], "lines": [{"line": "O 1s", "atom": "O2", "which": "an O that is bonded to H, and is on or near a site of its own, 1.0 Å from the nearest part of the defect", "neighbours_in_r²SCAN": "1 H at 1.00 Å and 3 Be at 1.68 Å", "Bader_charge_in_r²SCAN_e": -1.61, "against": "the line of O in the perfect crystal", "shift_eV": {"r²SCAN": 0.89, "HSE06": 0.89, "PBEsol": 0.77}, "agreement_between_methods": "The three methods agree on the sign. They span 0.12 eV, or 14% of their mean size.", "parts_in_r²SCAN_eV": {"initial_state": 0.66, "screening": 0.23}, "alignment_and_images_included_in_r²SCAN_eV": -0.53, "reference_sites_in_r²SCAN": [{"neighbours": "4 Be at 1.64 to 1.65 Å", "Bader_charge_e": -1.72}]}, {"line": "O 1s", "atom": "O4", "which": "of the O at and around the defect, the one with the largest initial-state shift, which is on or near a site of its own, 1.8 Å from the nearest part of the defect", "neighbours_in_r²SCAN": "3 Be at 1.56 to 1.57 Å", "Bader_charge_in_r²SCAN_e": -1.69, "against": "the line of O in the perfect crystal", "shift_eV": {"r²SCAN": -1.99, "HSE06": -2.01, "PBEsol": -1.95}, "agreement_between_methods": "The three methods agree on the sign. They span 0.06 eV, or 3% of their mean size.", "parts_in_r²SCAN_eV": {"initial_state": -2.0, "screening": 0.01}, "alignment_and_images_included_in_r²SCAN_eV": -0.52, "reference_sites_in_r²SCAN": [{"neighbours": "4 Be at 1.64 to 1.65 Å", "Bader_charge_e": -1.72}]}, {"line": "Be 1s", "atom": "Be13", "which": "of the Be at and around the defect, the one with the largest initial-state shift, which is on or near a site of its own, 2.6 Å from the nearest part of the defect", "neighbours_in_r²SCAN": "4 O at 1.57 to 1.69 Å", "Bader_charge_in_r²SCAN_e": 1.72, "against": "the line of Be in the perfect crystal", "shift_eV": {"r²SCAN": -1.0, "HSE06": -1.01, "PBEsol": -0.98}, "agreement_between_methods": "The three methods agree on the sign. They span 0.03 eV, or 3% of their mean size.", "parts_in_r²SCAN_eV": {"screening": 0.0}, "alignment_and_images_included_in_r²SCAN_eV": -0.51, "reference_sites_in_r²SCAN": [{"neighbours": "4 O at 1.64 to 1.65 Å", "Bader_charge_e": 1.72}]}], "structure_in_r²SCAN": {"shape": "One H lies between the sites, with 1 O at 1.00 Å. A 4-fold site of Be is empty, 0.67 Å from the H.", "largest_force_eV_per_Å": 0.02, "nearest_and_most_shifted_atoms": {"columns": "atom, x, y and z (Å from the defect's middle), Bader charge (e), and initial-state shift (eV; Be 1s and O 1s) from its own site in the perfect crystal, or for one of the defect's own atoms from its reference", "rows": ["H1 0.000 -0.317 -0.113 +0.71 –", "O2 0.000 -1.263 -0.435 -1.61 +0.66", "O3 1.462 1.140 -0.470 -1.69 -2.00", "O4 -1.462 1.140 -0.469 -1.69 -2.00", "O5 0.000 0.294 1.899 -1.69 -1.95", "Be6 0.000 -1.216 -2.119 +1.72 -0.30", "Be7 1.384 -2.016 0.135 +1.72 -0.28", "Be8 -1.384 -2.017 0.135 +1.72 -0.28", "O9 0.000 0.320 -2.608 -1.72 -0.62", "Be10 0.000 -1.205 2.313 +1.72 -0.91", "Be11 1.310 1.068 2.270 +1.72 -0.98", "Be12 -1.310 1.068 2.269 +1.72 -0.98", "Be13 -1.336 2.593 0.100 +1.72 -1.00", "Be14 1.337 2.592 0.100 +1.72 -1.00", "Be15 -1.353 1.101 -2.028 +1.72 -0.97", "Be16 1.353 1.101 -2.028 +1.72 -0.97", "Be17 -2.671 0.343 0.104 +1.72 -0.98"]}, "primitive_cell_Å": ["2.6907 0.0000 0.0000", "-1.3454 2.3303 0.0000", "0.0000 0.0000 4.3706"], "supercell_matrix": [[-3, -5, 1], [-5, -3, -1], [4, 1, -2]], "nearest_image_Å": 12.5}, "run_times": ["r²SCAN relaxation in VASP, with core levels and a triplet's single point (224 atoms): 845 s on 16 vCPUs (AMD EPYC).", "r²SCAN relaxation of the perfect cell in VASP, with core levels (224 atoms): 248 s on 16 vCPUs (AMD EPYC).", "r²SCAN single point in VASP, and its Bader charges in critic2, 2 runs (224 atoms): 214 to 473 s each on 16 vCPUs (AMD EPYC).", "r²SCAN single points without a core hole and with each, in VASP, from a semilocal warm-up, 3 runs (224 atoms): 400 to 717 s each on 16 vCPUs (AMD EPYC, Intel Xeon).", "HSE06 single point without a core hole, in VASP, from a semilocal warm-up, 2 runs (224 atoms): 876 to 1,190 s each on 16 vCPUs (AMD EPYC, Intel Xeon).", "HSE06 single point with a core hole, in VASP, from a semilocal warm-up, 5 runs (224 atoms): 675 to 1,189 s each on 16 vCPUs (AMD EPYC, Intel Xeon).", "PBEsol single points without a core hole and with each, in VASP, from a semilocal warm-up, 3 runs (224 atoms): 211 to 396 s each on 16 vCPUs (AMD EPYC).", "PBEsol single point without a core hole, in VASP, from a semilocal warm-up (224 atoms): 63 s on 16 vCPUs (AMD EPYC)."]}